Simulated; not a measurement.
{"formula": "CsCeZnTe3", "space_group": "Cmcm", "property": "magnetic ground state among collinear orders", "method": {"name": "r²SCAN+rVV10", "program": "dft", "known_error": "On compounds of Ce, Yb and the actinides in our tests, it told rightly whether a magnet has a net moment or is an antiferromagnet in 29 of 41, and gave moments to 30 of 43 that have no magnetic order. Its competing phases and elements may have used any of our builds. Put on one zero, their energies agreed within 0.13 meV per atom in nine of ten, but about one magnetic run in fifty ended in another state."}, "notes": ["The moments are spins alone, and a site's is that within a sphere whose radius is about 0.4 of its atom's shortest bond.", "The values with spin–orbit coupling rest on a further run, with no atom moved and the spins started along c. All the others leave it out. A small change in Ce's spin doesn't show that the coupling matters little.", "r²SCAN leaves the 4f electron of trivalent Ce at the Fermi level, which can make an insulator a metal. A partly filled 4f shell has several states in r²SCAN, and a calculation can end in one that is up to 0.1 eV per atom above the lowest.", "The moment on Ce is the spin alone, without the orbital moment, which opposes the spin and is usually larger."], "caution": "Some of these results are doubtful; see the notes after them.", "structure": {"cell": {"a": 4.512, "b": 16.627, "c": 12.023}, "sites": [["Cs", "4c", 0, 0.258, 0.25], ["Ce", "4a", 0, 0, 0], ["Zn", "4c", 0, 0.5411, 0.25], ["Te", "4c", 0, 0.9427, 0.25], ["Te", "8f", 0, 0.3732, 0.5651]], "relaxed_in": "r²SCAN+rVV10", "starting_structure": "a calculated one, made by putting other elements into a structure from the Materials Project or the Crystallography Open Database and relaxing it with the learned potential PET-OMat"}, "values": {"magnetic_order": "antiferromagnetic", "kind_of_order_is_decided_in_this_method": false, "net_moment_μB_per_formula_unit": 0.0, "site_moments_μB": {"Ce": [1.05, -1.05]}, "with_spin_orbit": {"sizes_of_spin_moments_μB": {"Ce": 1.04}}, "without_it_on_the_same_k_points": {"sizes_of_spin_moments_μB": {"Ce": 1.05}}, "list_of_orders": [{"order": "the ground state's order (spins opposed in all of the Ce–Ce pairs at 4.52 Å, all at 6.01 Å and half at 8.61 Å)", "energy_meV_per_magnetic_atom": -70}, {"order": "spins opposed in all of the Ce–Ce pairs at 4.52 Å, none at 6.01 Å and half at 8.61 Å", "energy_meV_per_magnetic_atom": -69}, {"order": "spins opposed in all of the Ce–Ce pairs at 4.52 Å, half at 6.01 Å and half at 8.61 Å", "energy_meV_per_magnetic_atom": -1.3}, {"order": "spins opposed in none of the Ce–Ce pairs at 4.52 Å, all at 6.01 Å and all at 8.61 Å", "energy_meV_per_magnetic_atom": -0.8}, {"order": "parallel spins", "energy_meV_per_magnetic_atom": 0}]}, "ground_state": {"method": "r²SCAN+rVV10", "program": "dft", "energy_above_hull_meV_per_atom": 0}, "notes_on_the_results": {"notes": ["By their coarse meshes of k-points, the list's energies can be several meV off.", "The magnetic order is undecided, since the states that were compared may fill their orbitals differently. The values are for the one that ends lowest. Spins are opposed in all of the Ce–Ce pairs at 4.51 Å and in all at 6.01 Å. The spins form alternating (112) layers, 3.5 Å apart. The pairs that Te bridges at over 140° are Ce–Te–Ce at 6.01 Å (145°), all opposed.", "This is the lowest state found from ten collinear starts. The list's distances and energies, per Ce, are from rougher runs with fewer k-points, on the structure relaxed from parallel spins. With the two compared states relaxed and with the full k-points, this state lies 70 meV per Ce below parallel spins. The list leaves out further states, from 0.0 up.", "In our runs on such 4f spins, the parallel order and the best opposed one mostly lie within a few meV, so a difference this large probably comes from another filling of the 4f orbitals. So the order is in doubt.", "Beside the open 4f shell of trivalent Ce, the gap in r²SCAN+rVV10 usually opens at the 4f levels, and one of this size was typically a third of HSE06's in our tests."]}}